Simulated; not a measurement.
{"formula": "Sr2Ag2ZrS5", "space_group": "C2/m", "property": "elastic stiffness", "method": {"name": "r²SCAN, from the stresses under strains of about 1% with the atoms relaxed, at 0 K", "program": "dft", "known_error": "In our tests of r²SCAN on semiconductors and insulators without moments, the bulk modulus was typically 6% from the measured one (167 crystals), and the shear modulus 4%, mostly too high (57)."}, "notes": ["The constants are the independent ones, in Voigt's notation, with x along a and y in the plane of a and b.", "The first three moduli are a polycrystal's, as Hill's means of Reuss's and Voigt's bounds, and they give the sound speeds and the Debye temperature. The hydrostatic bulk modulus is a single crystal's, in the limit of zero pressure. The minimum conductivity is Cahill's estimate of what vibrations alone would carry in the same solid fully disordered, at high temperature, and isn't the crystal's.", "An elastically stable crystal can still have unstable vibrations.", "The remaining notes are on the crystal's structure and ground state.", "r²SCAN puts Cu's and Ag's filled d levels too high, so such a compound's gap is typically 0.6 to 1.1 eV too narrow, and can close."], "values": {"bulk_modulus_GPa": 67.2, "shear_modulus_GPa": 30.6, "young_modulus_GPa": 79.7, "poisson_ratio": 0.3, "elastically_stable": true, "elastic_constants_GPa": {"C11": 89.8, "C12": 40.9, "C13": 58.1, "C22": 126, "C23": 43.2, "C33": 107, "C44": 33.7, "C55": 33.3, "C66": 31.3, "C15": -3.5, "C25": -3.5, "C35": 4.4, "C46": -2.0}, "density_g_per_cm3": 4.73, "hydrostatic_bulk_modulus_GPa": 66.8, "bulk_modulus_bounds_GPa": [66.8, 67.5], "shear_modulus_bounds_GPa": [29.5, 31.7], "universal_anisotropy_index": 0.38, "bulk_over_shear_modulus": 2.19, "young_moduli_along_x_y_z_GPa": [54.7, 103, 65.3], "linear_compressibilities_along_x_y_z_per_TPa": [6.58, 4.45, 3.95], "longitudinal_sound_speed_km_per_s": 4.78, "transverse_sound_speed_km_per_s": 2.54, "mean_sound_speed_km_per_s": 2.84, "debye_temperature_K": 300, "minimum_lattice_thermal_conductivity_W_per_m_K": 0.69}, "structure": {"cell": {"a": 13.024, "b": 3.895, "c": 10.285, "beta": 120.18}, "sites": [["Ag", "4i", 0.3496, 0, 0.5842], ["Sr", "4i", 0.1546, 0, 0.7418], ["Zr", "2a", 0, 0, 0], ["S", "2d", 0, 0.5, 0.5], ["S", "4i", 0.1716, 0, 0.2697], ["S", "4i", 0.3933, 0, 0.0571]], "relaxed_in": "r²SCAN", "starting_structure": "a calculated one, made by putting other elements into a structure from the Materials Project or the Crystallography Open Database and relaxing it with the learned potential PET-OMat"}, "ground_state": {"method": "r²SCAN", "program": "dft", "energy_above_hull_meV_per_atom": 13, "magnetic_order": "none"}, "run_times": {"this_property": ["r²SCAN relaxation in a fixed cell for the elastic constants, 9 runs (10 atoms, 288 k-points): from 13 s (4 steps) to 40 s (5 steps) on 16 vCPUs (AMD EPYC), summing to 4.2 min."]}}